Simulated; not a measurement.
{"formula": "K3YF6", "space_group": "P2_1/c", "property": "the electronic and static permittivities, Born charges and optical vibrations at Γ", "method": {"name": "the dielectric response, starting from the crystal as relaxed in r²SCAN0", "program": "our DFT code", "run_in": "r²SCAN0", "as_run": ["Our DFT code calculated the response to a field and the vibrations at Γ by perturbation theory in r²SCAN0, for the relaxed crystal. The force constants come from a coarser k-mesh than usual, and are corrected by the change that r²SCAN shows between the two."], "by_quantity": ["birefringence: r²SCAN0, of the electrons alone, at long wavelengths; in size", "refractive index: r²SCAN0, of the electrons alone, at long wavelengths"], "in_general": "Perturbation theory gives the electronic permittivity and, except in most magnets, the Born charges. Where it can't take the ground state's functional, another stands in. Harmonic vibrations give the ions' part. Against measurements, r²SCAN's electronic permittivity was typically 5% off (HSE06's 2%), at worst 31% high or 66% low, and the top frequency 3%. Across 120 crystals, r²SCAN's static permittivity was typically 4% off below 20, and 21% above. Our DFT code gives the electrons' response and force constants. A repeat uses VASP. Our own scripts take slopes where runs give only forces or Berry phases, impose symmetry and sum rules, find the modes, and apply Gonze and Lee's formulas."}, "notes": ["Our DFT code calculated the response to a field and the vibrations at Γ by perturbation theory in r²SCAN0, for the relaxed crystal. The force constants come from a coarser k-mesh than usual, and are corrected by the change that r²SCAN shows between the two."], "values": {"electronic_permittivity": 1.87, "static_permittivity": 9.5, "refractive_index": 1.367, "birefringence": 0.007, "lowest_optical_vibration_at_Γ_in_cm⁻¹": 37, "highest_vibration_at_Γ_without_the_longitudinal_shift_in_cm⁻¹": 473, "highest_vibration_at_Γ_with_the_longitudinal_shift_in_cm⁻¹": 480}, "structure": {"cell": {"a": 6.274, "b": 6.543, "c": 10.797, "beta": 124.2}, "sites": [["K", "2a", 0, 0, 0], ["K", "4e", 0.2226, 0.0548, 0.7428], ["Y", "2d", 0.5, 0, 0.5], ["F", "4e", 0.171, 0.1789, 0.4493], ["F", "4e", 0.2506, 0.7332, 0.4225], ["F", "4e", 0.3968, 0.0641, 0.2758]], "relaxed_in": "r²SCAN0", "starting_structure": "a calculated one from the Materials Project"}, "notes_on_the_results": {"notes": ["Electronic permittivity ε∞, with the ions held: 1.87 along b, and from 1.86 to 1.88 in the plane of a and c, with a mean of 1.87. Well below the gap and above the vibrations, the mean gives a refractive index of 1.367, and the birefringence is 0.007.", "Born charges in e, as means over directions: K1 +1.18, K2 +1.15, Y +3.35, F1 −1.14 (principal values −1.60, −0.92 and −0.89), F2 −1.14 (principal values −1.62, −0.92 and −0.87), F3 −1.13 (principal values −1.57, −0.98 and −0.85).", "Static permittivity, with the ions free and the cell held: 7.07 along b, and from 6.07 to 15.4 in the plane of a and c, with a mean of 9.51. Of the 7.64 that the ions add to the mean, 3.32 comes from the vibration at 44 cm⁻¹ (kinetic energy 59% F, 22% K and 19% Y). The lowest vibration that adds 0.1 or more is at 37 cm⁻¹ (53% F, 27% Y and 19% K), and adds 0.49. The polar vibrations' mean frequency, weighted by what each adds and taken over inverse squares, is 58 cm⁻¹.", "Optical vibrations at Γ, without the longitudinal shift, run from 37 to 473 cm⁻¹, and number 57. The lowest one's kinetic energy is 53% F, 27% Y and 19% K, and the highest one's 100% F. With the field that a long polar wave brings, the highest frequency in any direction is 480 cm⁻¹, and that vibration's kinetic energy is 70% F and 27% Y."]}, "run_times": {"this_calculation": ["Our DFT code, r²SCAN0 DFPT Γ-point phonons with their ground state (20 atoms, 12 k-points): 24 min on 16 vCPUs (AMD EPYC).", "Our DFT code, r²SCAN DFPT Γ-point phonons with their ground state, 2 runs (20 atoms): 22 s (24 k-points) and 37 s (12 k-points) on 16 vCPUs.", "Our DFT code, r²SCAN0 single point (20 atoms, 8 k-points): 26 s on 16 vCPUs (Intel Xeon).", "Our DFT code, r²SCAN0 DFPT permittivity and Born charges with their ground state (20 atoms, 8 k-points): 6.3 min on 16 vCPUs (Intel Xeon).", "Together these used 8.5 vCPU-hours."]}}